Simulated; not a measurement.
{"formula": "V15MoFe4", "space_group": "P4/mmm", "property": "orbital make-up of the electronic states", "method": {"name": "r²SCAN, with Löwdin's projections of the states", "program": "our DFT code", "known_error": "In our tests on 61 crystals, our DFT code and VASP agreed within 0.05 eV on a centre and 1 point on a share nine times in ten, but another choice of orbitals often changes a share by 10 to 60% of itself, and typically moves a centre by 0.1 eV, or by 0.3 for an early metal's d and 0.7 for a metal's p."}, "notes": ["Our DFT code projects the states on free atoms' orbitals, made orthogonal by Löwdin's method, and our own script averages over energy, so counts and shares are approximate.", "A shell's centre is the mean energy of the middle 80% of its filled states, over all its element's atoms, and its marks are the means around their 10% and 90% points. Its count includes its share of the bonds, so a formally empty shell has one too.", "Energies are from the Fermi level, and states are counted down to −12 eV, or −17 for V 3d and Mo 4d. A shell may have gaps between its marks, so its centre is a mean and needn't be a level. Weight in a distant band can pull a mark far out, and the centre too.", "Densities of states are of both spins, and are converged to about 5%, except beside narrow peaks and in dips. Those at the Fermi level are averaged over about 0.1 eV, so beside a steep edge they take in its tail.", "The rest of the states lies in shells that aren't named, such as most elements' outer s, or in no orbital, as between the atoms. Most metals' empty p shells aren't projected on, so their neighbours' counts and shares take in part of that weight.", "The remaining notes are on the crystal's structure and ground state.", "r²SCAN puts the magnetic metals Cr, Fe and Co too low in energy beside many of their compounds, so one that has been made can seem unstable, most of all where that element is among its competing phases.", "r²SCAN can give a metal moments that are too large, or that the real one lacks, and can choose the wrong order."], "caution": "The crystal's structure or ground state is in some doubt; see the notes after the results.", "structure": {"cell": {"a": 4.171, "c": 14.827}, "sites": [["V", "1a", 0, 0, 0], ["V", "2e", 0, 0.5, 0.5], ["V", "2g", 0, 0, 0.2017], ["V", "2g", 0, 0, 0.4007], ["V", "4i", 0, 0.5, 0.1035], ["V", "4i", 0, 0.5, 0.3013], ["Mo", "1c", 0.5, 0.5, 0], ["Fe", "2h", 0.5, 0.5, 0.2028], ["Fe", "2h", 0.5, 0.5, 0.4004]], "relaxed_in": "r²SCAN", "starting_structure": "a calculated one from the Alexandria database"}, "values": {"filled_shells": {"V 3d": {"electrons_per_atom": 4.0, "centre_eV": -1.54, "lower_mark_eV": -3.4, "upper_mark_eV": -0.3}, "Mo 4d": {"electrons_per_atom": 5.5, "centre_eV": -2.3, "lower_mark_eV": -3.8, "upper_mark_eV": -0.8}, "Fe 3d": {"electrons_per_atom": 6.8, "centre_eV": -2.37, "lower_mark_eV": -3.6, "upper_mark_eV": -0.8}}, "states_at_the_fermi_level_per_eV_per_atom": 0.9, "mean_states_per_eV_per_atom_in_ranges_from_the_fermi_level": {"−1.5 to 0 eV": 1.49, "−0.3 to 0 eV": 1.29, "0 to 0.3 eV": 0.63, "0 to 1.5 eV": 0.83}, "shares_at_the_fermi_level_percent": {"V 3d": 72, "Fe 3d": 11, "Mo 4d": 2, "the rest": 15}, "states_at_the_fermi_level_per_eV_per_atom_of_its_element": {"V 3d": 0.87, "Mo 4d": 0.45, "Fe 3d": 0.48}}, "ground_state": {"method": "r²SCAN", "program": "our DFT code", "energy_above_hull_meV_per_atom": 24, "magnetic_order": "ferrimagnetic", "kind_of_order_is_decided_in_this_method": false}, "notes_on_the_results": {"notes": ["Within 1.5 eV of the Fermi level the density of states, per eV and atom and averaged over about 0.1 eV, is highest (1.65) at −0.40 eV. It stays above half of that from −2.12 to +0.03 eV, which reaches beyond those 1.5 eV. Within 1.5 eV of the Fermi level it is lowest (0.56) at +0.30 eV.", "The remaining notes are on the crystal's structure and ground state.", "The magnetic order is undecided, since the lowest states are too close to rank with confidence."]}, "run_times": {"this_property": ["Our DFT code, r²SCAN single point with density of states (20 atoms, 243 k-points, 1,280-point k-mesh for the density of states, spin-polarised): 2.5 min on 16 vCPUs (Intel Xeon)."]}}